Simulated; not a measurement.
{"series": "Capture at the (+4/+3) level of interstitials in 4H-SiC", "what_changes": "the atom that is put in", "about": "These values are gathered from the members' own records, and the series may have further members that aren't given here. A pair of members is compared in the methods that have both. The methods disagree on it if two put it in opposite orders, each by more than any stated margin, and it's otherwise too close to tell if one is within that margin. Signs are counted likewise. A percentage is null where the mean size is within the margin. Agreement between methods doesn't show that they're right.", "quantities": [{"quantity": "the level above the valence band, in eV", "methods_and_checks": ["DFT, in supercells of 120 to 224 sites, with the screened hybrid HSE06, r²SCAN with 1/ε∞ of exact exchange (DD-r²SCAN), the middle-range hybrid HISS and plain r²SCAN. Each has its own band edges and its own curves, along the line between the two charges' minima. A small v is a vacancy. HSE06's levels passed their lab check, missing 55 measured ones, mostly in Si, Ge and GaN, by 0.13 eV on average (10% of the gap), while HISS's and r²SCAN's failed it. HSE06's differences within a host missed by 0.14 eV, nearly their own mean size, its only three in oxides were about 0.4 eV too shallow, and no gate oxide or silicon nitride was checked."], "members": [{"member": "Ti_i", "note": "Its own record has further notes. It's outside the gap in r²SCAN.", "HSE06": 0.18, "DD-r²SCAN": 0.29, "HISS": 0.21, "r²SCAN": -0.05}, {"member": "Ta_i", "note": "Its own record has further notes. It's outside the gap in r²SCAN."}, {"member": "W_i", "note": "Its own record has further notes. It's outside the gap in r²SCAN.", "HSE06": 0.16, "DD-r²SCAN": 0.2, "HISS": 0.36, "r²SCAN": -0.23}]}, {"quantity": "the mean of the two charges' relaxation energies, in eV", "methods_and_checks": ["DFT, in supercells of 120 to 224 sites, with the screened hybrid HSE06, r²SCAN with 1/ε∞ of exact exchange (DD-r²SCAN), the middle-range hybrid HISS and plain r²SCAN. Each has its own band edges and its own curves, along the line between the two charges' minima. A small v is a vacancy. These missed their lab check: 20 in HSE06, mostly in GaN, were too large by 0.17 eV on average (53% of their mean), as an offset and not a factor, though changes within a host were good to 28%."], "members": [{"member": "Ti_i", "note": "Its own record has further notes.", "HISS": 0.51}, {"member": "Ta_i", "note": "Its own record has further notes."}, {"member": "W_i", "note": "Its own record has further notes.", "HSE06": 0.55, "DD-r²SCAN": 0.56, "HISS": 0.62, "r²SCAN": 0.49}]}, {"quantity": "the classical barrier to capturing a hole, in eV, where the level is in the gap and the curves give one under 2.5", "methods_and_checks": ["DFT, in supercells of 120 to 224 sites, with the screened hybrid HSE06, r²SCAN with 1/ε∞ of exact exchange (DD-r²SCAN), the middle-range hybrid HISS and plain r²SCAN. Each has its own band edges and its own curves, along the line between the two charges' minima. A small v is a vacancy. These missed their lab check: half of 16 in HSE06 were 0.12 to 2.3 eV where the measured activation energy is under 0.09, so a high one doesn't show that the real capture is slow."], "members": [{"member": "Ti_i", "note": "Its own record has further notes.", "HSE06": 0.04, "HISS": 0.05}, {"member": "Ta_i", "note": "Its own record has further notes.", "DD-r²SCAN": 0.0, "HISS": 0.0}, {"member": "W_i", "note": "Its own record has further notes.", "HSE06": 0.07, "DD-r²SCAN": 0.05}]}]}